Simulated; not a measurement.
{"material": "amorphous B₀.₉Hf₀.₁O₁.₅₅ on Si", "family": "amorphous insulators on silicon, germanium and other cubic channels", "design": {"channel": "Si", "host": "B", "guest": "Hf", "share": 0.1, "nitrogen": 0}, "what": "band alignment of amorphous B₀.₉Hf₀.₁O₁.₅₅ and Si(001), as the mean of 10 stacks", "method": "A stack is periodic, with two abrupt interfaces on Si(001), and has no native oxide, interlayer, hydrogen or fixed charge. The insulator has just enough extra anions to take the electrons of the faces' cut bonds. The insulator was melted and quenched between the faces by the learned potential PET-MAD, with every mass set to 25 u, under restraints that keep the channel whole, its back bonds free of anions, the anions apart and the film unpolarised. Then r²SCAN relaxed it for up to about eight steps at one k-point, with the channel's inner planes held, and lined up the two sides by the potentials at their atoms. The insulator's edges are medians over 6 cells of the glass alone, which PET-MAD quenched and r²SCAN relaxed. They are from PBE0 with 1/ε∞ of exact exchange, in one snapshot of PET-MAD's zero-point and 300 K vibrations. The channel's edges are HSE06's at r²SCAN's lattice, with the valence edge raised as spin–orbit coupling raises r²SCAN's. The code is our DFT code, but for the channel's lattice and spin–orbit shift and the glass's ε∞, which are VASP's. The optical permittivity is from r²SCAN in VASP.", "check_against_measurements": {"summary": "This method failed its check, against internal photoemission from one group on 12 channels and photoemission from seven groups on silicon. Between channels, a change in the insulator's conduction edge over the channel's valence edge was 0.68 eV off (root mean square), where 0.5 was allowed and predicting no change gives 0.70. A change of insulator was 0.69 eV off for electrons, against 0.64, and 0.87 for holes, against 0.92. Without silica, both were about twice as far off as predicting no change. Against internal photoemission, the conduction edges of insulators other than silica lay 0.5 eV too low on silicon, on average, and 0.5 eV too high on germanium. Barriers for holes were 0.7 eV too high on average, and Al₂O₃'s and HfO₂'s on silicon 0.9 to 2.3 eV too high. Nine of the alloy channels weren't compared, SiGe among them. The channel's gap, which the barrier for electrons subtracts, is unchecked, as are the density, the permittivity and the bonds.", "properties": {}}, "caveats": ["The potential feels no long-range field, and it sets where the ions near the interface end up, and so the interface's dipole. Melting eight pairs again in r²SCAN moved their mean barriers by up to 0.7 eV, and the standard errors leave that out.", "A stack has a gap if r²SCAN gives it over 0.3 eV at its one k-point. The others are averaged in, and the mean is unsound if they are the majority.", "By our own rule, a cell is partly crystallised if its cations' strongest Bragg peak is over half a perfect crystal's. Glassy ones have 0.15 to 0.4 of it, and some lie between.", "The hybrid's gaps of these glasses can miss those of real films by about 2 eV either way. Silica's is 9.9 eV against a measured 8.9 (Afanas'ev and Stesmans, 2000)."], "percent_of_stacks_with_a_gap": 100.0, "channel_gap_ev": 1.117, "values": {"electron_barrier_ev": 2.828, "hole_barrier_ev": 5.524, "insulator_gap_ev": 9.469, "density_g_cm3": 2.392, "optical_permittivity": 2.153}, "standard_errors_of_sampling": {"electron_barrier_ev": 0.164, "hole_barrier_ev": 0.217, "insulator_gap_ev": 0.143, "density_g_cm3": 0.04, "optical_permittivity": 0.031}, "standard_deviation_between_stacks_ev": 0.494, "with_the_glass_edges_from": {"r2scan": {"electron_barrier_ev": 1.862, "hole_barrier_ev": 3.11}, "hse06": {"electron_barrier_ev": 2.129, "hole_barrier_ev": 3.964}, "dielectric_dependent_pbe0_at_rest": {"electron_barrier_ev": 3.193, "hole_barrier_ev": 5.827}}, "partly_crystallised_but_counted_with_the_rest": {"stacks": "0 of 10", "cells_of_the_glass": "0 of 6"}, "definitions": "The barrier for holes is the channel's valence edge less the insulator's, and that for electrons is the insulator's conduction edge less the channel's. By our own rule, the glass's valence edge passes over one filled level for every 20 anions, which in oxides usually puts it 0.2 to 0.7 eV under the highest, and with nitrogen can put it further. Its conduction edge passes over up to as many empty levels that are spread over fewer than ten atoms.", "run_times": ["r²SCAN and HSE06 on the channel's crystal in our DFT code (8 atoms): 26 s on 16 vCPUs (Intel Xeon).", "melt, quench and vibrations of the glass with PET-MAD, 6 runs (125 atoms): 3,006 to 3,530 s each on 4 vCPUs (AMD EPYC, Intel Xeon).", "r²SCAN relaxation of the glass in our DFT code, 6 runs (125 atoms): 363 to 659 s each on 16 vCPUs (AMD EPYC).", "levels of the glass in our DFT code, once with HSE06 and twice with dielectric-dependent PBE0, 6 runs (125 atoms): 236 to 703 s each on 16 vCPUs (AMD EPYC, Intel Xeon).", "melt and quench of the insulator on the channel with PET-MAD, 10 runs (244 atoms): 592 to 1,449 s each on 16 vCPUs (AMD EPYC, Intel Xeon).", "r²SCAN relaxation of the stack in our DFT code, 10 runs (244 atoms): 160 to 281 s each on 16 vCPUs (AMD EPYC, Intel Xeon)."]}